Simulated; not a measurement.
{"material": "amorphous Ga₈₇Zn₇Sn₆ oxide", "family": "amorphous oxide semiconductors", "design": {"base": "Ga", "second": "Sn", "second_percent": 6, "third": "Zn", "third_percent": 7, "fourth": null, "fourth_percent": 0}, "nominal_atomic_percent": {"Ga": 34.87, "O": 59.92, "Sn": 2.4, "Zn": 2.81}, "method": "One cell of this glass, which learned potentials quenched from the melt and DFT then relaxed. One cell's values scatter about the glass's. Springs kept the hot anions from pairing. So fast a quench leaves more disorder than a real glass has, and the composition may really crystallise or unmix. VASP then calculated the cells in r²SCAN+rVV10 at one k-point, without spin. A cell counts as relaxed if no force is over 0.15 eV/Å. A learned potential proposes how the ions follow a strain or a field, and directions in which it slides are pinned. That can leave one cell's modulus a fifth too high. The moduli are Voigt's averages, an upper bound. Neighbours are counted within 1.32 times the cation's usual distance to its three nearest anions, and their means are over the cations. The mean bond length averages each kind of bond's median. The formation energy is from the elements' crystals and molecules, whose runs had their own cutoff and k-meshes, with no correction. The electrons' responses are plain r²SCAN's. The spectrum is of independent electrons on a finer mesh, with the empty bands raised by HSE06's shift. Tauc's line is fitted where α is 30,000 to 200,000 per cm, and no gap is given where it ends well below the cells' lowest transitions. The index is at 633 nm, from ε∞ in a finite field, with that spectrum's dispersion.", "check_against_measurements": {"summary": "Against measurements on dense films and bulk glasses of oxides and oxynitrides, this method's mean error, and its root-mean-square error in a change, were: density 1% low and 5% (45 cases); Young's modulus 18% low and 21% (29 cases); index 1% high and 3% (34 cases); dielectric constant κ 3% low and 37% (76 cases); Tauc gap 13% low and 23% (31 cases, and 1 with no value). Over amorphous materials of all sorts, they were 1% high and 2% for 50 bond lengths, and 1% high and 13% for 53 coordination numbers. No formation energy or thermal conductivity was compared.", "properties": {"density": {"bar": "met", "least_change_taken_as_resolved": "12%"}, "Young's modulus": {"bar": "missed, with an error in a change of 21% (23% among films), against a bar of 11% and 64% for predicting no change", "least_change_taken_as_resolved": "26%"}, "refractive index": {"bar": "missed, with an error in a change of 4.1% among films, against a bar of 3.5% and 19% for predicting no change", "least_change_taken_as_resolved": "7%"}, "dielectric constant κ": {"bar": "missed, with an error in a change of 37% (45% among films), against a bar of 15% and 90% for predicting no change", "least_change_taken_as_resolved": "57%"}, "mean bond length": {"bar": "missed, with an error in a change of 2.7% among films, against a bar of 2% and 22% for predicting no change", "least_change_taken_as_resolved": "4%"}, "mean coordination number": {"bar": "missed, with an error in a change of 13% (15% among films), against a bar of 10% and 69% for predicting no change", "least_change_taken_as_resolved": "17%"}}}, "atoms_in_the_cell": {"Ga": 36, "O": 61, "Sn": 2, "Zn": 3}, "density_g_per_cm3": 5.347, "youngs_modulus_gpa": 108.457, "mean_coordination": 4.488, "mean_bond_length_angstrom": 1.903, "formation_energy_ev_per_atom": -1.962, "bulk_modulus_gpa": 116.41, "shear_modulus_gpa": 40.327, "failures": [], "structure_from_the_learned_potential": {"cubic_cell_side_angstrom": 10.69, "positions_angstrom": {"Ga": [[4.909, 3.482, 1.821], [4.638, 2.491, 7.678], [8.267, 9.705, 4.566], [4.732, 1.727, 4.514], [3.802, 6.59, 1.302], [3.168, 5.151, 7.263], [2.106, 2.018, 6.165], [2.144, 0.627, 10.253], [8.591, 1.63, 8.899], [1.972, 7.477, 9.215], [7.611, 2.657, 1.096], [4.307, 6.693, 5.11], [5.293, 5.029, 9.722], [7.668, 10.217, 1.617], [1.964, 7.395, 3.536], [2.777, 10.005, 4.785], [8.516, 5.801, 2.112], [7.355, 3.891, 4.183], [10.604, 8.299, 5.559], [0.086, 5.416, 7.449], [9.853, 4.314, 10.27], [1.934, 4.023, 9.797], [6.564, 0.35, 7.04], [7.408, 4.506, 7.699], [1.314, 2.993, 1.74], [0.27, 10.527, 7.354], [3.851, 10.065, 2.116], [9.699, 2.85, 6.149], [10.486, 5.281, 4.147], [7.482, 6.579, 5.378], [0.485, 6.735, 0.889], [7.512, 6.828, 10.372], [5.427, 0.801, 10.327], [3.479, 10.319, 7.872], [8.67, 7.793, 7.83], [2.713, 4.215, 3.846]], "O": [[4.333, 8.261, 1.935], [8.674, 2.663, 4.657], [6.981, 4.788, 5.908], [5.827, 2.504, 0.511], [5.624, 3.889, 8.209], [3.182, 0.452, 6.206], [8.6, 3.014, 7.623], [2.178, 10.247, 3.043], [7.008, 7.553, 7.005], [8.808, 7.983, 5.091], [7.258, 6.989, 1.513], [0.918, 3.929, 3.464], [3.228, 8.171, 4.694], [4.936, 5.118, 0.912], [1.942, 2.394, 10.607], [8.839, 2.768, 10.397], [5.568, 1.755, 6.217], [3.042, 6.0, 2.942], [5.644, 3.125, 3.569], [9.303, 9.539, 1.179], [3.43, 4.887, 9.181], [7.082, 9.497, 3.222], [5.937, 6.857, 4.335], [6.273, 10.156, 0.493], [8.124, 8.304, 9.471], [0.996, 10.127, 0.247], [0.726, 6.816, 4.829], [9.206, 5.884, 0.211], [10.685, 4.406, 5.899], [2.367, 6.659, 0.18], [1.118, 9.675, 5.757], [0.782, 4.492, 0.605], [3.035, 2.512, 4.672], [4.482, 6.505, 6.983], [5.503, 6.981, 9.833], [9.052, 5.982, 7.531], [4.239, 1.118, 8.862], [5.259, 9.731, 7.353], [3.264, 5.164, 5.351], [1.044, 8.118, 2.144], [6.856, 1.037, 8.774], [3.359, 8.562, 8.62], [7.979, 1.27, 2.155], [2.899, 3.193, 7.363], [1.791, 0.155, 8.448], [0.339, 1.584, 6.412], [7.216, 5.166, 9.465], [9.755, 0.268, 8.738], [10.297, 6.067, 2.434], [8.017, 10.645, 6.098], [10.205, 8.677, 7.353], [8.522, 5.501, 4.098], [4.508, 0.056, 3.782], [3.145, 3.318, 2.21], [0.264, 7.619, 9.879], [9.876, 10.33, 3.841], [7.7, 4.101, 2.205], [0.283, 1.533, 2.134], [1.688, 6.296, 7.694], [0.306, 4.143, 8.796], [3.742, 0.32, 0.553]], "Sn": [[0.345, 10.096, 2.129], [5.318, 7.896, 8.108]], "Zn": [[9.506, 1.564, 3.359], [9.936, 9.368, 10.03], [6.086, 7.946, 2.713]]}}, "structure_relaxed_by_dft": {"cubic_cell_side_angstrom": 10.677, "positions_angstrom": {"Ga": [[4.91, 3.472, 1.821], [4.615, 2.493, 7.662], [8.274, 9.698, 4.579], [4.726, 1.723, 4.519], [3.808, 6.583, 1.282], [3.163, 5.154, 7.256], [2.085, 2.016, 6.153], [2.146, 0.629, 10.225], [8.589, 1.631, 8.908], [1.958, 7.482, 9.2], [7.602, 2.658, 1.096], [4.311, 6.684, 5.118], [5.299, 5.011, 9.719], [7.655, 10.186, 1.62], [1.974, 7.38, 3.527], [2.795, 9.998, 4.767], [8.498, 5.811, 2.125], [7.333, 3.887, 4.184], [10.616, 8.283, 5.547], [0.082, 5.416, 7.421], [9.827, 4.333, 10.246], [1.924, 4.029, 9.77], [6.572, 0.36, 7.046], [7.398, 4.497, 7.694], [1.307, 2.987, 1.723], [0.263, 10.504, 7.341], [3.859, 10.06, 2.102], [9.674, 2.832, 6.142], [10.476, 5.261, 4.145], [7.479, 6.565, 5.382], [0.483, 6.718, 0.886], [7.499, 6.845, 10.374], [5.428, 0.796, 10.306], [3.478, 10.306, 7.849], [8.659, 7.797, 7.813], [2.713, 4.208, 3.828]], "O": [[4.322, 8.251, 1.931], [8.649, 2.651, 4.647], [6.955, 4.771, 5.904], [5.821, 2.502, 0.495], [5.625, 3.87, 8.211], [3.196, 0.469, 6.188], [8.58, 3.001, 7.621], [2.183, 10.244, 3.024], [6.989, 7.554, 6.994], [8.809, 7.969, 5.1], [7.24, 7.008, 1.531], [0.91, 3.906, 3.445], [3.237, 8.159, 4.688], [4.942, 5.108, 0.916], [1.922, 2.398, 10.581], [8.845, 2.766, 10.398], [5.579, 1.763, 6.212], [3.042, 5.977, 2.926], [5.63, 3.122, 3.572], [9.293, 9.504, 1.185], [3.434, 4.891, 9.174], [7.07, 9.495, 3.245], [5.938, 6.823, 4.324], [6.248, 10.115, 0.5], [8.092, 8.323, 9.451], [1.005, 10.103, 0.239], [0.744, 6.787, 4.833], [9.185, 5.901, 0.219], [10.676, 4.382, 5.886], [2.362, 6.659, 0.172], [1.137, 9.668, 5.741], [0.776, 4.51, 0.597], [3.027, 2.511, 4.662], [4.486, 6.508, 6.993], [5.496, 6.98, 9.845], [9.026, 5.976, 7.501], [4.225, 1.116, 8.846], [5.263, 9.725, 7.34], [3.269, 5.15, 5.348], [1.036, 8.11, 2.148], [6.85, 1.026, 8.794], [3.363, 8.559, 8.616], [7.959, 1.26, 2.151], [2.873, 3.193, 7.364], [1.784, 0.15, 8.426], [0.32, 1.562, 6.396], [7.222, 5.168, 9.46], [9.741, 0.258, 8.738], [10.29, 6.059, 2.44], [8.047, 10.639, 6.124], [10.214, 8.658, 7.347], [8.517, 5.491, 4.105], [4.514, 0.054, 3.773], [3.142, 3.299, 2.19], [0.244, 7.61, 9.861], [9.881, 10.314, 3.84], [7.672, 4.107, 2.205], [0.269, 1.521, 2.112], [1.68, 6.3, 7.682], [0.296, 4.143, 8.772], [3.742, 0.335, 0.544]], "Sn": [[0.349, 10.082, 2.121], [5.32, 7.898, 8.12]], "Zn": [[9.493, 1.563, 3.351], [9.925, 9.364, 10.016], [6.061, 7.953, 2.738]]}}, "run_times": ["melt and quench on the learned potential PET-MAD-S 1.6 (with VASP's single points, to correct its pressure), 6 runs (97 to 102 atoms): 1,795 to 9,008 s each on 16 vCPUs (AMD EPYC, Intel Xeon).", "r²SCAN+rVV10 relaxation in VASP, 6 runs (97 to 102 atoms): 881 to 4,654 s each on 16 vCPUs (AMD EPYC, Intel Xeon).", "r²SCAN response to a field in VASP, 4 runs (97 to 98 atoms): 1,165 to 3,365 s each on 16 vCPUs (AMD EPYC, Intel Xeon).", "r²SCAN+rVV10 force constants in VASP, 4 runs (97 to 98 atoms): 1,291 to 2,692 s each on 16 vCPUs (AMD EPYC).", "r²SCAN+rVV10 elastic constants in VASP, 6 runs (97 to 102 atoms): 2,093 to 2,603 s each on 16 vCPUs (AMD EPYC, Intel Xeon).", "HSE06 levels in VASP, 4 runs (97 to 98 atoms): 289 to 401 s each on 16 vCPUs (AMD EPYC).", "r²SCAN optical spectrum in VASP, 4 runs (97 to 98 atoms): 1,434 to 2,786 s each on 16 vCPUs (AMD EPYC, Intel Xeon)."]}